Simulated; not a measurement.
{"formula": "HfMnZn17", "space_group": "R3m", "property": "Bader charges", "method": {"name": "r²SCAN, with Bader's analysis of the density", "program": "our DFT code", "known_error": "In our tests on over 100 crystals, our DFT code's and VASP's mean charges of an element differed by 0.01 e in the median, and by about 0.3 e at most, in perchlorates, where our DFT code's match a calculation with all the electrons."}, "notes": ["Sites are numbered by element in the order of the structure's list, and are given only where an element's atoms differ by 0.05 e or more.", "A Bader charge is not an oxidation state: in a salt it's usually smaller, and in an alloy it also counts how the atoms share the space.", "Our own script averages the atoms' charges, and gives any maximum of the density on a bond between two like atoms of a non-metal or metalloid to those atoms.", "Electrons between the atoms, as in an electride, count as an atom's unless the density has a maximum there.", "The values leave out spin–orbit coupling.", "The remaining notes are on the crystal's structure and ground state.", "r²SCAN can give a metal moments that are too large, or that the real one lacks, and can choose the wrong order."], "structure": {"cell": {"a": 8.652, "c": 12.966}, "sites": [["Hf", "3a", 0, 0, -0.0008], ["Mn", "3a", 0, 0, 0.2769], ["Zn", "3a", 0, 0, 0.5657], ["Zn", "3a", 0, 0, 0.7667], ["Zn", "9b", 0.1601, 0.8399, 0.1522], ["Zn", "9b", 0.168, 0.832, 0.502], ["Zn", "9b", 0.1691, 0.8309, 0.8409], ["Zn", "18c", 0.0244, 0.3509, 0.3314]], "relaxed_in": "r²SCAN", "starting_structure": "a calculated one from the Alexandria database"}, "values": {"mean_charges_e": {"Hf": 1.45, "Mn": 0.67, "Zn": -0.12}, "charges_of_unlike_sites_e": {"Zn1": 0.03, "Zn2": -0.14, "Zn3": -0.17, "Zn4": -0.13, "Zn5": -0.15, "Zn6": -0.11}, "mean_basin_volumes_Å3": {"Hf": 16.7, "Mn": 15.6, "Zn": 14.6}}, "ground_state": {"method": "r²SCAN", "program": "our DFT code", "energy_above_hull_meV_per_atom": 37, "magnetic_order": "ferromagnetic"}, "run_times": {"this_property": ["Our DFT code, r²SCAN single point with Bader charges (19 atoms, 8×8×8 k-mesh, spin-polarised): 3.8 min on 16 vCPUs (Intel Xeon)."]}}